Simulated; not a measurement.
{"formula": "Ca2MnRh4Ge3", "space_group": "P-4m2", "property": "orbital make-up of the electronic states", "method": {"name": "r²SCAN, with Löwdin's projections of the states", "program": "our DFT code", "known_error": "In our tests on 61 crystals, our DFT code and VASP agreed within 0.05 eV on a centre and 1 point on a share nine times in ten, but another choice of orbitals often changes a share by 10 to 60% of itself, and typically moves a centre by 0.1 eV, or by 0.3 for an early metal's d and 0.7 for a metal's p."}, "notes": ["Our DFT code projects the states on free atoms' orbitals, made orthogonal by Löwdin's method, and our own script averages over energy, so counts and shares are approximate.", "A shell's centre is the mean energy of the middle 80% of its filled states, over all its element's atoms, and its marks are the means around their 10% and 90% points. Its count includes its share of the bonds, so a formally empty shell has one too.", "Energies are from the Fermi level, and states are counted down to −12 eV, or −17 for Ge 4s and Ge 4p. A shell may have gaps between its marks, so its centre is a mean and needn't be a level. Weight in a distant band can pull a mark far out, and the centre too.", "Densities of states are of both spins, and are converged to about 5%, except beside narrow peaks and in dips. Those at the Fermi level are averaged over about 0.1 eV, so beside a steep edge they take in its tail.", "The rest of the states lies in shells that aren't named, such as most elements' outer s, or in no orbital, as between the atoms. Most metals' empty p shells aren't projected on, so their neighbours' counts and shares take in part of that weight.", "The empty d shell of Ca is projected on for the shares, and not for the counts.", "The d shell of Ca is wide enough to take in part of the neighbours' states, so its weight at the Fermi level can be too high.", "The remaining notes are on the crystal's structure and ground state.", "r²SCAN can give a metal moments that are too large, or that the real one lacks, and can choose the wrong order."], "structure": {"cell": {"a": 4.166, "c": 10.242}, "sites": [["Ca", "2g", 0, 0.5, 0.253], ["Mn", "1a", 0, 0, 0], ["Rh", "1c", 0.5, 0.5, 0.5], ["Rh", "1d", 0, 0, 0.5], ["Rh", "2g", 0, 0.5, 0.8661], ["Ge", "1b", 0.5, 0.5, 0], ["Ge", "2g", 0, 0.5, 0.6266]], "relaxed_in": "r²SCAN", "starting_structure": "a calculated one from the Alexandria database"}, "values": {"filled_shells": {"Mn 3d": {"electrons_per_atom": 5.5, "centre_eV": -3.03, "lower_mark_eV": -4.4, "upper_mark_eV": -1.2}, "Rh 4d": {"electrons_per_atom": 8.5, "centre_eV": -2.8, "lower_mark_eV": -4.6, "upper_mark_eV": -1.3}, "Ge 4s": {"electrons_per_atom": 1.5, "centre_eV": -9.33, "lower_mark_eV": -10.1, "upper_mark_eV": -4.8}, "Ge 4p": {"electrons_per_atom": 3.0, "centre_eV": -3.62, "lower_mark_eV": -5.2, "upper_mark_eV": -0.8}}, "states_at_the_fermi_level_per_eV_per_atom": 0.38, "mean_states_per_eV_per_atom_in_ranges_from_the_fermi_level": {"−1.5 to 0 eV": 0.51, "−0.3 to 0 eV": 0.38, "0 to 0.3 eV": 0.38, "0 to 1.5 eV": 0.51}, "shares_at_the_fermi_level_percent": {"Rh 4d": 37, "Ge 4p": 28, "Ca 3d": 13, "Mn 3d": 6, "Ge 4s": 4, "the rest": 12}, "states_at_the_fermi_level_per_eV_per_atom_of_its_element": {"Ca 3d": 0.25, "Mn 3d": 0.24, "Rh 4d": 0.35, "Ge 4s": 0.053, "Ge 4p": 0.34}}, "ground_state": {"method": "r²SCAN", "program": "our DFT code", "energy_above_hull_meV_per_atom": 4, "magnetic_order": "antiferromagnetic"}, "notes_on_the_results": {"notes": ["Within 1.5 eV of the Fermi level the density of states, per eV and atom and averaged over about 0.1 eV, is highest (0.91) at the lower end of that range. Within 1.5 eV of the Fermi level it is lowest (0.27) at −0.50 eV."]}, "run_times": {"this_property": ["Our DFT code, r²SCAN single point with density of states, 2 runs (20 atoms, 144 k-points, 847-point k-mesh for the density of states, spin-polarised): 3.3 to 3.6 min each on 16 vCPUs (AMD EPYC).", "Of these, the runs added for the analysis of the shells (methods run: r²SCAN) used 58 vCPU-minutes.", "Of these, the runs added for the analysis of the Fermi level (methods run: r²SCAN) used 53 vCPU-minutes.", "A calculation may also rest on runs that weren't added for it."]}}